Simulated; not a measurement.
{"formula": "Ta2CTeS", "space_group": "P3m1", "property": "electric field gradients and quadrupole couplings", "method": {"name": "r²SCAN+rVV10", "program": "dft", "known_error": "In our tests on 74 crystals, 83 quadrupole couplings of various elements lay typically 10% from the measured ones, and within 25% four times in five, though small ones can be far off."}, "notes": ["The gradients are for atoms at rest. Vzz is the tensor's principal value of largest size. A coupling is the size of eQVzz/h, for the isotope's tabulated quadrupole moment Q (Stone, IAEA, INDC(NDS)-0833, 2021). A site's number counts its element's sites in the structure's order.", "Spin–orbit coupling is left out, which can move the gradients at and beside Ta and Te. In our tests it moved some heavy elements' by next to nothing, and Bi's in Bi₂Se₃ by over half."], "caution": "Some of these results are doubtful; see the notes after them.", "values": {"sites": {"Ta1": {"Vzz_1e21_V_per_m2": -9.04, "asymmetry": 0.0, "isotope": "181Ta", "quadrupole_coupling_size_MHz": 693, "highest_NQR_line_MHz": 149}, "Ta2": {"Vzz_1e21_V_per_m2": -1.67, "asymmetry": 0.0, "isotope": "181Ta", "quadrupole_coupling_size_MHz": 128, "highest_NQR_line_MHz": 27.4}, "C": {"Vzz_1e21_V_per_m2": 0.04, "asymmetry": 0.0}, "Te": {"Vzz_1e21_V_per_m2": -15.9, "asymmetry": 0.0}, "S": {"Vzz_1e21_V_per_m2": -1.81, "asymmetry": 0.0, "Vzz_axis": "along c", "isotope": "33S", "quadrupole_coupling_size_MHz": 3.04, "highest_NQR_line_MHz": 1.52}}}, "structure": {"cell": {"a": 3.336, "c": 9.148}, "sites": [["Ta", "1a", 0, 0, 0], ["Ta", "1b", "1/3", "2/3", 0.2482], ["C", "1c", "2/3", "1/3", 0.1286], ["Te", "1a", 0, 0, 0.4749], ["S", "1b", "1/3", "2/3", 0.8272]], "relaxed_in": "r²SCAN+rVV10", "starting_structure": "a calculated one from the Open Quantum Materials Database"}, "ground_state": {"method": "r²SCAN+rVV10", "program": "dft", "energy_above_hull_meV_per_atom": 0, "magnetic_order": "none"}, "notes_on_the_results": {"notes": ["By Löwdin's projections, S's p orbital along the axis of Vzz holds 1.57 electrons, and the two across it 1.47 each on average. These counts move charge from anions to cations, so they compare only between sites with like neighbours, and to about 0.03 electron. In our tests an imbalance of under 0.2 electron followed the gradient poorly.", "At Ta1, Ta2, C and Te, a coarser mesh of k-points may change the gradient by up to a quarter, or by 0.04 × 10²¹ V/m² where it is small."]}, "run_times": {"this_property": ["r²SCAN+rVV10 single point with electric field gradients, 2 runs (5 atoms): 8 s (2,541 k-points) and 12 s (4,608 k-points) on 16 vCPUs (AMD EPYC).", "r²SCAN+rVV10 single point (5 atoms, 1,125 k-points): 27 s on 4 vCPUs (AMD EPYC).", "Together these used 7.1 vCPU-minutes."]}}